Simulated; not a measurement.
{"series": "Lone atoms going under γ-TiAl(110)", "what_changes": "the guest", "about": "These values are gathered from the members' own records, and the series may have further members that aren't given here. A pair of members is compared in the methods that have both. The methods disagree on it if two put it in opposite orders, each by more than any stated margin, and it's otherwise too close to tell if one is within that margin. Signs are counted likewise. A percentage is null where the mean size is within the margin. Agreement between methods doesn't show that they're right.", "quantities": [{"quantity": "the shallow state's energy over that on the face, in eV", "methods_and_checks": ["Plane-wave PAW DFT in VASP 6.6.1, with its usual datasets at 450 eV. rev-vdW-DF2 made the structures, from the proposals of the learned potential PET-MAD. RPBE, BEEF-vdW and r²SCAN+rVV10 are single points on those, with all lengths scaled to each one's own lattice. The face is an ideal one, in a small cell with no other defect, and energies are electronic unless they say otherwise. The shallow zone is the first 2 to 3 Å under the face, and the deep one the next as many. The values are for one atom going under, while any others stay on the face. Our check against measurements, mostly quoted ones, had only lone atoms in pure metals, with no halogen and only two on a lattice site. It added the interstitials' zero-point energies. For the deepest H's energy against the enthalpy of solution in the bulk, in 14 cases (H), rev-vdW-DF2 was off by a mean 0.11 eV (24% of their mean size), and by 21% in the changes between them, which met our mark. The first figure is 42% in RPBE, 52% in BEEF-vdW and 23% in r²SCAN+rVV10. For the face's state against the deepest, beside the enthalpy of segregation, in 15 cases (C, S, Si and H), rev-vdW-DF2 was off by a mean 0.29 eV (23% of their mean size), and by 56% in the changes between them, which missed our mark. The first figure is 25% in RPBE, 25% in BEEF-vdW and 30% in r²SCAN+rVV10. Those on a lattice site were off by 0.70 eV (50%) and 0.75 eV (79%), against measurements that we had marked beforehand as weak. For the barriers against measured ones, most of which are of diffusion in the bulk and were set beside the inner hop's, in 15 cases (C, H, N and O), rev-vdW-DF2 was off by a mean 0.24 eV (18% of their mean size), and by 34% in the changes between them, which missed our mark. The first figure is 17% in RPBE, 19% in BEEF-vdW and 19% in r²SCAN+rVV10."], "members": [{"member": "H", "rev-vdW-DF2": 0.48, "RPBE": 0.51, "BEEF-vdW": 0.54, "r²SCAN+rVV10": 0.5}, {"member": "B", "note": "The top before the deep state has a whole plane of the film shifted sideways by 0.3 Å, so its energy may depend on the slab's size.", "rev-vdW-DF2": -0.7, "RPBE": -0.67, "BEEF-vdW": -0.62, "r²SCAN+rVV10": -0.67}, {"member": "C", "note": "The top before the deep state has a whole plane of the film shifted sideways by 0.4 Å, so its energy may depend on the slab's size.", "rev-vdW-DF2": -0.96, "RPBE": -0.82, "BEEF-vdW": -0.8, "r²SCAN+rVV10": -0.93}, {"member": "N", "rev-vdW-DF2": -0.32, "RPBE": -0.14, "BEEF-vdW": -0.12, "r²SCAN+rVV10": -0.25}, {"member": "O", "rev-vdW-DF2": 0.58, "RPBE": 0.72, "BEEF-vdW": 0.76, "r²SCAN+rVV10": 0.65}, {"member": "F", "rev-vdW-DF2": 2.12, "RPBE": 2.4, "BEEF-vdW": 2.37, "r²SCAN+rVV10": 2.15}, {"member": "Si", "note": "The state on the face isn't the lowest that was found. A structure with one of the film's atoms moved by over 1.5 Å lies 0.09 eV lower, in rev-vdW-DF2 on the structures' mesh, and such structures weren't sought for themselves. The shallow state has a whole plane of the film shifted sideways by 0.3 Å, so its energy may depend on the slab's size. The shallow state isn't the lowest that was found. A structure with one of the film's atoms moved by over 1.5 Å lies 1.10 eV lower, in rev-vdW-DF2 on the structures' mesh, and such structures weren't sought for themselves. The deep state has a whole plane of the film shifted sideways by 0.3 Å, so its energy may depend on the slab's size. The deep state isn't the lowest that was found. A structure with one of the film's atoms moved by over 1.5 Å lies 2.94 eV lower, in rev-vdW-DF2 on the structures' mesh, and such structures weren't sought for themselves. The top before the shallow state has a whole plane of the film shifted sideways by 0.3 Å, so its energy may depend on the slab's size. The top before the shallow state isn't on PET-MAD's lowest route, which gave none in DFT, so it may be too high. Its highest saddle lay under one of the two states. The top before the shallow state is mainly a motion of other atoms than the one that goes in, so its prefactors are rough.", "rev-vdW-DF2": 1.89, "RPBE": 1.82, "BEEF-vdW": 1.95, "r²SCAN+rVV10": 2.11}, {"member": "P", "note": "The deep state isn't the lowest that was found. A structure with one of the film's atoms moved by over 1.5 Å lies 1.32 eV lower, in rev-vdW-DF2 on the structures' mesh, and such structures weren't sought for themselves. The top before the deep state has a whole plane of the film shifted sideways by 0.3 Å, so its energy may depend on the slab's size.", "rev-vdW-DF2": 1.63, "RPBE": 1.66, "BEEF-vdW": 1.78, "r²SCAN+rVV10": 1.83}, {"member": "S", "note": "The shallow state isn't the lowest that was found. A structure with one of the film's atoms moved by over 1.5 Å lies 0.06 eV lower, in rev-vdW-DF2 on the structures' mesh, and such structures weren't sought for themselves. The deep state isn't the lowest that was found. A structure with one of the film's atoms moved by over 1.5 Å lies 0.59 eV lower, in rev-vdW-DF2 on the structures' mesh, and such structures weren't sought for themselves.", "rev-vdW-DF2": 2.19, "RPBE": 2.32, "BEEF-vdW": 2.43, "r²SCAN+rVV10": 2.41}, {"member": "Cl", "note": "The shallow state isn't the lowest that was found. A structure with one of the film's atoms moved by over 1.5 Å lies 0.27 eV lower, in rev-vdW-DF2 on the structures' mesh, and such structures weren't sought for themselves. The deep state isn't the lowest that was found. A structure with one of the film's atoms moved by over 1.5 Å lies 0.48 eV lower, in rev-vdW-DF2 on the structures' mesh, and such structures weren't sought for themselves. The top before the deep state has a minimum on its outer side that lies 0.06 eV under that side's state, so the barrier from there is that much higher.", "rev-vdW-DF2": 3.72, "RPBE": 4.13, "BEEF-vdW": 4.22, "r²SCAN+rVV10": 4.15}], "agreement": {"margin": 0.05, "all methods": {"on_each_member's_sign": {"agree": 10, "disagree": 0}, "on_each_pair's_order": {"agree": 43, "disagree": 1, "too_close_to_tell": 1}}, "RPBE against rev-vdW-DF2": {"on_each_member's_sign": {"agree": 10, "disagree": 0}, "on_each_pair's_order": {"agree": 44, "disagree": 1}, "mean_difference": 0.13, "mean_absolute_difference_as_percent_of_the_mean_size": 9.9, "mean_absolute_difference_in_changes_between_members_as_percent_of_their_mean_size": 9.0}, "BEEF-vdW against rev-vdW-DF2": {"on_each_member's_sign": {"agree": 10, "disagree": 0}, "on_each_pair's_order": {"agree": 45, "disagree": 0}, "mean_difference": 0.188, "mean_absolute_difference_as_percent_of_the_mean_size": 12.9, "mean_absolute_difference_in_changes_between_members_as_percent_of_their_mean_size": 7.8}, "r²SCAN+rVV10 against rev-vdW-DF2": {"on_each_member's_sign": {"agree": 10, "disagree": 0}, "on_each_pair's_order": {"agree": 44, "disagree": 0, "too_close_to_tell": 1}, "mean_difference": 0.132, "mean_absolute_difference_as_percent_of_the_mean_size": 9.0, "mean_absolute_difference_in_changes_between_members_as_percent_of_their_mean_size": 8.1}}}, {"quantity": "the deep state's energy over that on the face, in eV", "methods_and_checks": ["Plane-wave PAW DFT in VASP 6.6.1, with its usual datasets at 450 eV. rev-vdW-DF2 made the structures, from the proposals of the learned potential PET-MAD. RPBE, BEEF-vdW and r²SCAN+rVV10 are single points on those, with all lengths scaled to each one's own lattice. The face is an ideal one, in a small cell with no other defect, and energies are electronic unless they say otherwise. The shallow zone is the first 2 to 3 Å under the face, and the deep one the next as many. The values are for one atom going under, while any others stay on the face. Our check against measurements, mostly quoted ones, had only lone atoms in pure metals, with no halogen and only two on a lattice site. It added the interstitials' zero-point energies. For the deepest H's energy against the enthalpy of solution in the bulk, in 14 cases (H), rev-vdW-DF2 was off by a mean 0.11 eV (24% of their mean size), and by 21% in the changes between them, which met our mark. The first figure is 42% in RPBE, 52% in BEEF-vdW and 23% in r²SCAN+rVV10. For the face's state against the deepest, beside the enthalpy of segregation, in 15 cases (C, S, Si and H), rev-vdW-DF2 was off by a mean 0.29 eV (23% of their mean size), and by 56% in the changes between them, which missed our mark. The first figure is 25% in RPBE, 25% in BEEF-vdW and 30% in r²SCAN+rVV10. Those on a lattice site were off by 0.70 eV (50%) and 0.75 eV (79%), against measurements that we had marked beforehand as weak. For the barriers against measured ones, most of which are of diffusion in the bulk and were set beside the inner hop's, in 15 cases (C, H, N and O), rev-vdW-DF2 was off by a mean 0.24 eV (18% of their mean size), and by 34% in the changes between them, which missed our mark. The first figure is 17% in RPBE, 19% in BEEF-vdW and 19% in r²SCAN+rVV10."], "members": [{"member": "H", "rev-vdW-DF2": 0.4, "RPBE": 0.43, "BEEF-vdW": 0.46, "r²SCAN+rVV10": 0.39}, {"member": "B", "note": "The top before the deep state has a whole plane of the film shifted sideways by 0.3 Å, so its energy may depend on the slab's size.", "rev-vdW-DF2": -0.47, "RPBE": -0.44, "BEEF-vdW": -0.39, "r²SCAN+rVV10": -0.44}, {"member": "C", "note": "The top before the deep state has a whole plane of the film shifted sideways by 0.4 Å, so its energy may depend on the slab's size.", "rev-vdW-DF2": -0.77, "RPBE": -0.63, "BEEF-vdW": -0.61, "r²SCAN+rVV10": -0.73}, {"member": "N", "rev-vdW-DF2": -0.14, "RPBE": 0.06, "BEEF-vdW": 0.08, "r²SCAN+rVV10": -0.04}, {"member": "O", "rev-vdW-DF2": 0.78, "RPBE": 0.92, "BEEF-vdW": 0.97, "r²SCAN+rVV10": 0.87}, {"member": "F", "rev-vdW-DF2": 2.31, "RPBE": 2.6, "BEEF-vdW": 2.56, "r²SCAN+rVV10": 2.34}, {"member": "Si", "note": "The state on the face isn't the lowest that was found. A structure with one of the film's atoms moved by over 1.5 Å lies 0.09 eV lower, in rev-vdW-DF2 on the structures' mesh, and such structures weren't sought for themselves. The shallow state has a whole plane of the film shifted sideways by 0.3 Å, so its energy may depend on the slab's size. The shallow state isn't the lowest that was found. A structure with one of the film's atoms moved by over 1.5 Å lies 1.10 eV lower, in rev-vdW-DF2 on the structures' mesh, and such structures weren't sought for themselves. The deep state has a whole plane of the film shifted sideways by 0.3 Å, so its energy may depend on the slab's size. The deep state isn't the lowest that was found. A structure with one of the film's atoms moved by over 1.5 Å lies 2.94 eV lower, in rev-vdW-DF2 on the structures' mesh, and such structures weren't sought for themselves. The top before the shallow state has a whole plane of the film shifted sideways by 0.3 Å, so its energy may depend on the slab's size. The top before the shallow state isn't on PET-MAD's lowest route, which gave none in DFT, so it may be too high. Its highest saddle lay under one of the two states. The top before the shallow state is mainly a motion of other atoms than the one that goes in, so its prefactors are rough.", "rev-vdW-DF2": 2.86, "RPBE": 2.73, "BEEF-vdW": 2.87, "r²SCAN+rVV10": 2.97}, {"member": "P", "note": "The deep state isn't the lowest that was found. A structure with one of the film's atoms moved by over 1.5 Å lies 1.32 eV lower, in rev-vdW-DF2 on the structures' mesh, and such structures weren't sought for themselves. The top before the deep state has a whole plane of the film shifted sideways by 0.3 Å, so its energy may depend on the slab's size.", "rev-vdW-DF2": 2.35, "RPBE": 2.38, "BEEF-vdW": 2.53, "r²SCAN+rVV10": 2.57}, {"member": "S", "note": "The shallow state isn't the lowest that was found. A structure with one of the film's atoms moved by over 1.5 Å lies 0.06 eV lower, in rev-vdW-DF2 on the structures' mesh, and such structures weren't sought for themselves. The deep state isn't the lowest that was found. A structure with one of the film's atoms moved by over 1.5 Å lies 0.59 eV lower, in rev-vdW-DF2 on the structures' mesh, and such structures weren't sought for themselves.", "rev-vdW-DF2": 2.79, "RPBE": 2.91, "BEEF-vdW": 3.05, "r²SCAN+rVV10": 3.04}, {"member": "Cl", "note": "The shallow state isn't the lowest that was found. A structure with one of the film's atoms moved by over 1.5 Å lies 0.27 eV lower, in rev-vdW-DF2 on the structures' mesh, and such structures weren't sought for themselves. The deep state isn't the lowest that was found. A structure with one of the film's atoms moved by over 1.5 Å lies 0.48 eV lower, in rev-vdW-DF2 on the structures' mesh, and such structures weren't sought for themselves. The top before the deep state has a minimum on its outer side that lies 0.06 eV under that side's state, so the barrier from there is that much higher.", "rev-vdW-DF2": 4.15, "RPBE": 4.56, "BEEF-vdW": 4.65, "r²SCAN+rVV10": 4.59}], "agreement": {"margin": 0.05, "all methods": {"on_each_member's_sign": {"agree": 9, "disagree": 1}, "on_each_pair's_order": {"agree": 43, "disagree": 2}}, "RPBE against rev-vdW-DF2": {"on_each_member's_sign": {"agree": 9, "disagree": 1}, "on_each_pair's_order": {"agree": 43, "disagree": 1, "too_close_to_tell": 1}, "mean_difference": 0.126, "mean_absolute_difference_as_percent_of_the_mean_size": 8.9, "mean_absolute_difference_in_changes_between_members_as_percent_of_their_mean_size": 8.8}, "BEEF-vdW against rev-vdW-DF2": {"on_each_member's_sign": {"agree": 9, "disagree": 1}, "on_each_pair's_order": {"agree": 43, "disagree": 1, "too_close_to_tell": 1}, "mean_difference": 0.191, "mean_absolute_difference_as_percent_of_the_mean_size": 11.2, "mean_absolute_difference_in_changes_between_members_as_percent_of_their_mean_size": 7.6}, "r²SCAN+rVV10 against rev-vdW-DF2": {"on_each_member's_sign": {"agree": 9, "disagree": 0, "too_close_to_tell": 1}, "on_each_pair's_order": {"agree": 43, "disagree": 1, "too_close_to_tell": 1}, "mean_difference": 0.13, "mean_absolute_difference_as_percent_of_the_mean_size": 7.8, "mean_absolute_difference_in_changes_between_members_as_percent_of_their_mean_size": 7.5}}}, {"quantity": "the barrier from the face to the shallow state, in eV", "methods_and_checks": ["Plane-wave PAW DFT in VASP 6.6.1, with its usual datasets at 450 eV. rev-vdW-DF2 made the structures, from the proposals of the learned potential PET-MAD. RPBE, BEEF-vdW and r²SCAN+rVV10 are single points on those, with all lengths scaled to each one's own lattice. The face is an ideal one, in a small cell with no other defect, and energies are electronic unless they say otherwise. The shallow zone is the first 2 to 3 Å under the face, and the deep one the next as many. The values are for one atom going under, while any others stay on the face. Our check against measurements, mostly quoted ones, had only lone atoms in pure metals, with no halogen and only two on a lattice site. It added the interstitials' zero-point energies. For the deepest H's energy against the enthalpy of solution in the bulk, in 14 cases (H), rev-vdW-DF2 was off by a mean 0.11 eV (24% of their mean size), and by 21% in the changes between them, which met our mark. The first figure is 42% in RPBE, 52% in BEEF-vdW and 23% in r²SCAN+rVV10. For the face's state against the deepest, beside the enthalpy of segregation, in 15 cases (C, S, Si and H), rev-vdW-DF2 was off by a mean 0.29 eV (23% of their mean size), and by 56% in the changes between them, which missed our mark. The first figure is 25% in RPBE, 25% in BEEF-vdW and 30% in r²SCAN+rVV10. Those on a lattice site were off by 0.70 eV (50%) and 0.75 eV (79%), against measurements that we had marked beforehand as weak. For the barriers against measured ones, most of which are of diffusion in the bulk and were set beside the inner hop's, in 15 cases (C, H, N and O), rev-vdW-DF2 was off by a mean 0.24 eV (18% of their mean size), and by 34% in the changes between them, which missed our mark. The first figure is 17% in RPBE, 19% in BEEF-vdW and 19% in r²SCAN+rVV10."], "members": [{"member": "H", "rev-vdW-DF2": 0.94, "RPBE": 0.95, "BEEF-vdW": 1.0, "r²SCAN+rVV10": 1.01}, {"member": "B", "note": "The top before the deep state has a whole plane of the film shifted sideways by 0.3 Å, so its energy may depend on the slab's size.", "rev-vdW-DF2": 1.04, "RPBE": 1.07, "BEEF-vdW": 1.1, "r²SCAN+rVV10": 1.22}, {"member": "C", "note": "The top before the deep state has a whole plane of the film shifted sideways by 0.4 Å, so its energy may depend on the slab's size.", "rev-vdW-DF2": 1.26, "RPBE": 1.4, "BEEF-vdW": 1.4, "r²SCAN+rVV10": 1.49}, {"member": "N", "rev-vdW-DF2": 1.58, "RPBE": 1.63, "BEEF-vdW": 1.68, "r²SCAN+rVV10": 1.79}, {"member": "O", "rev-vdW-DF2": 1.66, "RPBE": 1.7, "BEEF-vdW": 1.78, "r²SCAN+rVV10": 1.81}, {"member": "F", "rev-vdW-DF2": 2.59, "RPBE": 2.8, "BEEF-vdW": 2.81, "r²SCAN+rVV10": 2.72}, {"member": "Si", "note": "The state on the face isn't the lowest that was found. A structure with one of the film's atoms moved by over 1.5 Å lies 0.09 eV lower, in rev-vdW-DF2 on the structures' mesh, and such structures weren't sought for themselves. The shallow state has a whole plane of the film shifted sideways by 0.3 Å, so its energy may depend on the slab's size. The shallow state isn't the lowest that was found. A structure with one of the film's atoms moved by over 1.5 Å lies 1.10 eV lower, in rev-vdW-DF2 on the structures' mesh, and such structures weren't sought for themselves. The deep state has a whole plane of the film shifted sideways by 0.3 Å, so its energy may depend on the slab's size. The deep state isn't the lowest that was found. A structure with one of the film's atoms moved by over 1.5 Å lies 2.94 eV lower, in rev-vdW-DF2 on the structures' mesh, and such structures weren't sought for themselves. The top before the shallow state has a whole plane of the film shifted sideways by 0.3 Å, so its energy may depend on the slab's size. The top before the shallow state isn't on PET-MAD's lowest route, which gave none in DFT, so it may be too high. Its highest saddle lay under one of the two states. The top before the shallow state is mainly a motion of other atoms than the one that goes in, so its prefactors are rough.", "rev-vdW-DF2": 1.89, "RPBE": 1.84, "BEEF-vdW": 1.95, "r²SCAN+rVV10": 2.13}, {"member": "P", "note": "The deep state isn't the lowest that was found. A structure with one of the film's atoms moved by over 1.5 Å lies 1.32 eV lower, in rev-vdW-DF2 on the structures' mesh, and such structures weren't sought for themselves. The top before the deep state has a whole plane of the film shifted sideways by 0.3 Å, so its energy may depend on the slab's size.", "rev-vdW-DF2": 1.97, "RPBE": 2.06, "BEEF-vdW": 2.12, "r²SCAN+rVV10": 2.31}, {"member": "S", "note": "The shallow state isn't the lowest that was found. A structure with one of the film's atoms moved by over 1.5 Å lies 0.06 eV lower, in rev-vdW-DF2 on the structures' mesh, and such structures weren't sought for themselves. The deep state isn't the lowest that was found. A structure with one of the film's atoms moved by over 1.5 Å lies 0.59 eV lower, in rev-vdW-DF2 on the structures' mesh, and such structures weren't sought for themselves.", "rev-vdW-DF2": 2.98, "RPBE": 3.05, "BEEF-vdW": 3.11, "r²SCAN+rVV10": 3.39}, {"member": "Cl", "note": "The shallow state isn't the lowest that was found. A structure with one of the film's atoms moved by over 1.5 Å lies 0.27 eV lower, in rev-vdW-DF2 on the structures' mesh, and such structures weren't sought for themselves. The deep state isn't the lowest that was found. A structure with one of the film's atoms moved by over 1.5 Å lies 0.48 eV lower, in rev-vdW-DF2 on the structures' mesh, and such structures weren't sought for themselves. The top before the deep state has a minimum on its outer side that lies 0.06 eV under that side's state, so the barrier from there is that much higher.", "rev-vdW-DF2": 3.92, "RPBE": 4.3, "BEEF-vdW": 4.35, "r²SCAN+rVV10": 4.33}], "agreement": {"margin": 0.05, "all methods": {"on_each_member's_sign": {"agree": 10, "disagree": 0}, "on_each_pair's_order": {"agree": 44, "disagree": 0, "too_close_to_tell": 1}}, "RPBE against rev-vdW-DF2": {"on_each_member's_sign": {"agree": 10, "disagree": 0}, "on_each_pair's_order": {"agree": 45, "disagree": 0}, "mean_difference": 0.097, "mean_absolute_difference_as_percent_of_the_mean_size": 5.4, "mean_absolute_difference_in_changes_between_members_as_percent_of_their_mean_size": 12.4}, "BEEF-vdW against rev-vdW-DF2": {"on_each_member's_sign": {"agree": 10, "disagree": 0}, "on_each_pair's_order": {"agree": 45, "disagree": 0}, "mean_difference": 0.147, "mean_absolute_difference_as_percent_of_the_mean_size": 7.4, "mean_absolute_difference_in_changes_between_members_as_percent_of_their_mean_size": 10.4}, "r²SCAN+rVV10 against rev-vdW-DF2": {"on_each_member's_sign": {"agree": 10, "disagree": 0}, "on_each_pair's_order": {"agree": 44, "disagree": 0, "too_close_to_tell": 1}, "mean_difference": 0.237, "mean_absolute_difference_as_percent_of_the_mean_size": 12.0, "mean_absolute_difference_in_changes_between_members_as_percent_of_their_mean_size": 12.7}}}, {"quantity": "the barrier from the shallow state to the deep state, in eV", "methods_and_checks": ["Plane-wave PAW DFT in VASP 6.6.1, with its usual datasets at 450 eV. rev-vdW-DF2 made the structures, from the proposals of the learned potential PET-MAD. RPBE, BEEF-vdW and r²SCAN+rVV10 are single points on those, with all lengths scaled to each one's own lattice. The face is an ideal one, in a small cell with no other defect, and energies are electronic unless they say otherwise. The shallow zone is the first 2 to 3 Å under the face, and the deep one the next as many. The values are for one atom going under, while any others stay on the face. Our check against measurements, mostly quoted ones, had only lone atoms in pure metals, with no halogen and only two on a lattice site. It added the interstitials' zero-point energies. For the deepest H's energy against the enthalpy of solution in the bulk, in 14 cases (H), rev-vdW-DF2 was off by a mean 0.11 eV (24% of their mean size), and by 21% in the changes between them, which met our mark. The first figure is 42% in RPBE, 52% in BEEF-vdW and 23% in r²SCAN+rVV10. For the face's state against the deepest, beside the enthalpy of segregation, in 15 cases (C, S, Si and H), rev-vdW-DF2 was off by a mean 0.29 eV (23% of their mean size), and by 56% in the changes between them, which missed our mark. The first figure is 25% in RPBE, 25% in BEEF-vdW and 30% in r²SCAN+rVV10. Those on a lattice site were off by 0.70 eV (50%) and 0.75 eV (79%), against measurements that we had marked beforehand as weak. For the barriers against measured ones, most of which are of diffusion in the bulk and were set beside the inner hop's, in 15 cases (C, H, N and O), rev-vdW-DF2 was off by a mean 0.24 eV (18% of their mean size), and by 34% in the changes between them, which missed our mark. The first figure is 17% in RPBE, 19% in BEEF-vdW and 19% in r²SCAN+rVV10."], "members": [{"member": "H", "rev-vdW-DF2": 0.47, "RPBE": 0.44, "BEEF-vdW": 0.46, "r²SCAN+rVV10": 0.5}, {"member": "B", "note": "The top before the deep state has a whole plane of the film shifted sideways by 0.3 Å, so its energy may depend on the slab's size.", "rev-vdW-DF2": 2.19, "RPBE": 2.2, "BEEF-vdW": 2.21, "r²SCAN+rVV10": 2.38}, {"member": "C", "note": "The top before the deep state has a whole plane of the film shifted sideways by 0.4 Å, so its energy may depend on the slab's size.", "rev-vdW-DF2": 2.49, "RPBE": 2.47, "BEEF-vdW": 2.48, "r²SCAN+rVV10": 2.69}, {"member": "N", "rev-vdW-DF2": 2.44, "RPBE": 2.28, "BEEF-vdW": 2.33, "r²SCAN+rVV10": 2.57}, {"member": "O", "rev-vdW-DF2": 1.42, "RPBE": 1.35, "BEEF-vdW": 1.35, "r²SCAN+rVV10": 1.52}, {"member": "F", "rev-vdW-DF2": 0.81, "RPBE": 0.71, "BEEF-vdW": 0.77, "r²SCAN+rVV10": 0.89}, {"member": "S", "note": "The shallow state isn't the lowest that was found. A structure with one of the film's atoms moved by over 1.5 Å lies 0.06 eV lower, in rev-vdW-DF2 on the structures' mesh, and such structures weren't sought for themselves. The deep state isn't the lowest that was found. A structure with one of the film's atoms moved by over 1.5 Å lies 0.59 eV lower, in rev-vdW-DF2 on the structures' mesh, and such structures weren't sought for themselves.", "rev-vdW-DF2": 2.32, "RPBE": 2.29, "BEEF-vdW": 2.3, "r²SCAN+rVV10": 2.49}, {"member": "Cl", "note": "The shallow state isn't the lowest that was found. A structure with one of the film's atoms moved by over 1.5 Å lies 0.27 eV lower, in rev-vdW-DF2 on the structures' mesh, and such structures weren't sought for themselves. The deep state isn't the lowest that was found. A structure with one of the film's atoms moved by over 1.5 Å lies 0.48 eV lower, in rev-vdW-DF2 on the structures' mesh, and such structures weren't sought for themselves. The top before the deep state has a minimum on its outer side that lies 0.06 eV under that side's state, so the barrier from there is that much higher.", "rev-vdW-DF2": 1.97, "RPBE": 1.88, "BEEF-vdW": 1.9, "r²SCAN+rVV10": 2.0}], "agreement": {"margin": 0.05, "all methods": {"on_each_member's_sign": {"agree": 8, "disagree": 0}, "on_each_pair's_order": {"agree": 26, "disagree": 0, "too_close_to_tell": 2}}, "RPBE against rev-vdW-DF2": {"on_each_member's_sign": {"agree": 8, "disagree": 0}, "on_each_pair's_order": {"agree": 26, "disagree": 0, "too_close_to_tell": 2}, "mean_difference": -0.0612, "mean_absolute_difference_as_percent_of_the_mean_size": 3.6, "mean_absolute_difference_in_changes_between_members_as_percent_of_their_mean_size": 7.2}, "BEEF-vdW against rev-vdW-DF2": {"on_each_member's_sign": {"agree": 8, "disagree": 0}, "on_each_pair's_order": {"agree": 26, "disagree": 0, "too_close_to_tell": 2}, "mean_difference": -0.0387, "mean_absolute_difference_as_percent_of_the_mean_size": 2.5, "mean_absolute_difference_in_changes_between_members_as_percent_of_their_mean_size": 5.6}, "r²SCAN+rVV10 against rev-vdW-DF2": {"on_each_member's_sign": {"agree": 8, "disagree": 0}, "on_each_pair's_order": {"agree": 27, "disagree": 0, "too_close_to_tell": 1}, "mean_difference": 0.116, "mean_absolute_difference_as_percent_of_the_mean_size": 6.6, "mean_absolute_difference_in_changes_between_members_as_percent_of_their_mean_size": 9.1}}}]}